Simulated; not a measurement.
{"formula": "SrAl2O4", "space_group": "P6_122", "property": "electronic permittivity and Born charges", "method": {"name": "HSE06 perturbation theory, with the ions held, on the structure from r²SCAN", "program": "dft", "known_error": "In our tests of HSE06 on 19 crystals without moments, the electronic permittivity was typically 2% from the measured one, and at worst 35% too low."}, "notes": ["The indices and the reflectance, at normal incidence, hold well below the gap and above the vibrations, and the polarisability is by Clausius and Mossotti's relation. A single permittivity is a mean over directions, and the single index and the reflectance follow from the mean electronic permittivity. The principal indices are listed lowest first, and the birefringence is their spread.", "Tensors have x along a and y in the plane of a and b, and a Born tensor is that of the atom at its site's listed position, with a row for each direction of the field. An element's sites are numbered in the structure's order.", "The remaining notes are on the crystal's structure and ground state.", "The gap in r²SCAN is typically 20 to 30% too narrow, by our tests."], "caution": "Some of these results are doubtful; see the notes after them.", "values": {"electronic_permittivity": 2.69, "refractive_index": 1.64, "principal_refractive_indices": [1.636, 1.641, 1.641], "birefringence": 0.004, "reflectance_below_the_gap": 0.059, "electronic_polarisability_Å3_per_formula_unit": 8.23, "electronic_permittivity_tensor": [[2.69, 0, 0], [0, 2.69, 0], [0, 0, 2.68]], "born_charges_e": [{"site": "Sr", "mean": 2.48, "tensor": [[2.55, 0, 0.14], [0, 2.29, 0], [0.18, 0, 2.61]]}, {"site": "Al", "mean": 2.5, "tensor": [[2.52, 0.02, 0], [0.07, 2.58, -0.05], [0.04, 0.02, 2.39]]}, {"site": "O1", "mean": -1.88, "tensor": [[-1.69, 0, 0], [0, -2.3, -0.31], [0, -0.35, -1.65]]}, {"site": "O2", "mean": -1.89, "tensor": [[-1.81, 0, 0.07], [0, -1.44, 0], [-0.04, 0, -2.41]]}, {"site": "O3", "mean": -1.86, "tensor": [[-1.95, -0.2, -0.32], [-0.18, -1.96, 0.04], [-0.36, 0.02, -1.67]]}]}, "measured": ["Measured on Sr(AlO2)2 (P21): refractive index 1.663 (at 589 nm, greatest principal value).", "Measured on Sr(AlO2)2 (P21): refractive index 1.649 (at 589 nm, least principal value)."], "structure": {"cell": {"a": 5.131, "c": 25.206}, "sites": [["Sr", "6b", -0.0018, -0.0036, 0.25], ["Al", "12c", 0.2931, 0.6427, 0.6487], ["O", "6a", 0.6616, 0, 0], ["O", "6b", 0.4201, 0.8402, 0.25], ["O", "12c", 0.0096, 0.3692, 0.1837]], "relaxed_in": "r²SCAN", "starting_structure": "a calculated one from the Alexandria database"}, "ground_state": {"method": "r²SCAN", "program": "dft", "energy_above_hull_meV_per_atom": 11, "magnetic_order": "none"}, "notes_on_the_results": {"notes": ["The structure's stability wasn't tested in HSE06. In r²SCAN a vibration at Γ is imaginary, at 59i cm⁻¹.", "The remaining notes are on the crystal's structure and ground state.", "The crystal lies 11 meV per atom above another structure of this formula, a measured one (COD 2002284) in space group P2_1."]}, "run_times": {"this_property": ["HSE06 single point (42 atoms, 9 k-points): 31 s on 16 vCPUs (Intel Xeon).", "HSE06 DFPT permittivity and Born charges with their ground state (42 atoms, 9 k-points, further k-points of its own for the field's response): 2.3 min on 32 vCPUs (Intel Xeon).", "Together these used 82 vCPU-minutes."]}}